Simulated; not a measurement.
{"formula": "BaSrCaWO6", "space_group": "Cm", "property": "band gap", "method": {"name": "HSE06, without phonons or spin–orbit coupling, but for the values that name the coupling", "program": "dft"}, "notes": ["The change that spin–orbit coupling makes to the gap is from HSE06 made self-consistent with it.", "Coordinates of k are in the reciprocal axes of the conventional cell."], "structure": {"cell": {"a": 10.121, "b": 5.87, "c": 5.92, "beta": 125.15}, "sites": [["Ba", "2a", 0, 0, 0], ["Sr", "2a", 0.4975, 0, 0.4826], ["Ca", "2a", 0.2501, 0, 0.747], ["W", "2a", 0.7487, 0, 0.2472], ["O", "2a", 0.5236, 0, 0.9388], ["O", "2a", 0.976, 0, 0.5315], ["O", "4b", 0.2093, 0.2769, 0.4419], ["O", "4b", 0.2861, 0.2605, 0.0681]], "relaxed_in": "r²SCAN", "starting_structure": "a calculated one from the Materials Project"}, "values": {"band_gap_eV": 4.5, "gap_type": "direct", "valence_top_at": "zone-boundary point k = (1, 0, 0)", "conduction_bottom_at": "zone-boundary point k = (1, 0, 0)", "least_direct_gap_eV": 4.5, "band_gap_with_spin_orbit_eV": 4.48, "least_direct_gap_with_spin_orbit_eV": 4.48}, "ground_state": {"method": "r²SCAN", "program": "dft", "energy_above_hull_meV_per_atom": 14, "band_gap_eV": 3.48, "band_gap_with_spin_orbit_eV": 3.45, "magnetic_order": "none"}, "notes_on_the_results": {"on_the_method": {"known_error": "In our tests on 35 oxides of early transition metals to which it gave over 4 eV, HSE06's gap was always wider than the measured one, mostly an edge of absorption, by 1.0 eV on average."}}, "run_times": {"this_property": ["HSE06 single point with band energies, 2 runs (10 atoms): 11 s (3×3×3 k-mesh, bands at 1 k-point) and 18 s (48 k-points, bands at 4 k-points) on 16 vCPUs (AMD EPYC).", "HSE06+SOC single point with band energies (10 atoms, 3×3×3 k-mesh, bands at 1 k-point): 2.0 min on 16 vCPUs (Intel Xeon Platinum 8375C).", "Together these used 40 vCPU-minutes."]}}